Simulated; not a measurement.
{"formula": "Mg3Ni3PdO8", "space_group": "R-3m", "property": "dielectric response", "method": {"name": "r²SCAN+U (U = 2.4 eV on Ni) finite displacements for the vibrations and the Born charges, by forces and Berry phases, and HSE06 perturbation theory for the electronic permittivity, at 0 K, in its magnetic order", "program": "dft", "known_error": "In our tests of this method on magnetic insulators in which HSE06 gave a value, most of them with a U, the electronic permittivity was typically 5% from the measured one (12 crystals, whose mean errors reached 10%), and the static one typically 7% (15, many measured at room temperature, whose mean errors reached 21%)."}, "notes": ["Perturbation theory here doesn't take r²SCAN with spin, so the electronic permittivity is HSE06's, on the same structure.", "The indices and the reflectance, at normal incidence, hold well below the gap and above the vibrations, and the polarisability is by Clausius and Mossotti's relation. A single permittivity is a mean over directions, and the single index and the reflectance follow from the mean electronic permittivity. The principal indices are listed lowest first, and the birefringence is their spread.", "Tensors have x along a and y in the plane of a and b, and a Born tensor is that of the atom at its site's listed position, with a row for each direction of the field. An element's sites are numbered in the structure's order.", "The listed frequencies are harmonic, at Γ and transverse, with each degenerate set given once. Stability away from Γ wasn't calculated.", "The remaining notes are on the crystal's structure and ground state.", "In our tests on oxides of divalent Mn or Ni, the gap in r²SCAN with a U was mostly too narrow, by up to 1.8 eV.", "r²SCAN+U can choose the wrong magnetic order, or give one to a crystal that really has none."], "values": {"static_permittivity": 9.4, "electronic_permittivity": 4.18, "ionic_permittivity": 5.23, "refractive_index": 2.04, "principal_refractive_indices": [1.957, 2.086, 2.086], "birefringence": 0.129, "reflectance_below_the_gap": 0.118, "electronic_polarisability_Å3_per_formula_unit": 18.3, "static_permittivity_tensor": [[9.41, 0, 0], [0, 9.41, 0], [0, 0, 9.4]], "electronic_permittivity_tensor": [[4.35, 0, 0], [0, 4.35, 0], [0, 0, 3.83]], "born_charges_e": [{"site": "Mg", "mean": 2.14, "tensor": [[1.27, 0, 0], [0, 2.29, -0.29], [0, -0.23, 2.86]]}, {"site": "Ni", "mean": 2.0, "tensor": [[2.89, 0, 0], [0, 1.87, 0.38], [0, 0.29, 1.23]]}, {"site": "Pd", "mean": 2.23, "tensor": [[2.41, 0, 0], [0, 2.41, 0], [0, 0, 1.85]]}, {"site": "O1", "mean": -2.01, "tensor": [[-2.0, 0, 0], [0, -2.0, 0], [0, 0, -2.05]]}, {"site": "O2", "mean": -1.77, "tensor": [[-1.92, 0.18, -0.14], [0.18, -1.72, 0.08], [-0.18, 0.1, -1.67]]}], "infrared_active_frequencies_cm-1": [166, 196, 203, 240, 255, 256, 334, 350, 372, 410, 415, 455, 465, 502, 502, 583, 589], "permittivity_that_each_adds": [0.01, 0.31, 0.24, 0.2, 0.01, 0.06, 0.11, 0.33, 0.0, 1.48, 1.88, 0.02, 0.0, 0.01, 0.03, 0.11, 0.41], "other_optical_frequencies_cm-1": [199, 214, 339, 340, 341, 347, 461, 542, 549, 551, 586], "highest_polar_longitudinal_frequency_cm-1": 669}, "structure": {"cell": {"a": 5.961, "c": 14.516}, "sites": [["Mg", "9d", 0.5, 0, 0.5], ["Ni", "9e", 0.5, 0, 0], ["Pd", "3a", 0, 0, 0], ["O", "6c", 0, 0, 0.2485], ["O", "18h", 0.1581, 0.8419, 0.0791]], "relaxed_in": "r²SCAN+U (U = 2.4 eV on Ni)", "starting_structure": "a calculated one from the Alexandria database"}, "ground_state": {"method": "r²SCAN+U", "program": "dft", "energy_above_hull_meV_per_atom": 10, "magnetic_order": "antiferromagnetic"}, "notes_on_the_results": {"notes": ["Of the 5.23 that the ions add to the mean permittivity, 1.88 comes from the vibration at 415 cm⁻¹ (kinetic energy 75% O and 19% Mg) and 1.48 from that at 410 cm⁻¹ (52% Mg and 48% O). The lowest vibration that adds 0.1 or more is at 196 cm⁻¹ (67% Ni and 23% Pd), and adds 0.31. The polar vibrations' mean frequency, weighted by what each adds and taken over inverse squares, is 345 cm⁻¹.", "The lowest optical vibration's kinetic energy is 87% Ni, and the highest one's 72% O and 23% Pd.", "The structure's symmetry forbids piezoelectricity.", "For comparison, the crystal was relaxed again and calculated wholly in PBEsol, with a U of 6.2 eV on Ni. Its volume there is the same. Its gap on the k-mesh is then 1.92 eV. That gives a mean electronic permittivity of 4.59 and a static one of 9.94, with the lowest vibration at 164 cm⁻¹. That relaxation, and any run in PBEsol with phonons or Berry phases, count in this record's times, but not in its values."]}, "run_times": {"this_property": ["r²SCAN+U finite-difference Γ-point phonons with their ground state (30 atoms, 64 k-points, spin-polarised): 28 min on 16 vCPUs (Intel Xeon).", "r²SCAN+U single point with Berry-phase polarisation, 12 runs (30 atoms, 5×5×5 k-mesh, spin-polarised): 10 s to 2.5 min each on 16 vCPUs, summing to 15 min.", "HSE06 single point (30 atoms, 25 k-points, spin-polarised): 29 s on 16 vCPUs (AMD EPYC).", "HSE06 DFPT permittivity and Born charges with their ground state (30 atoms, 25 k-points, further k-points of its own for the field's response, spin-polarised): 4.1 min on 32 vCPUs (Intel Xeon).", "PBEsol+U single point (30 atoms, 32 k-points, spin-polarised): 30 s on 4 vCPUs (Intel Xeon).", "PBEsol+U single point (30 atoms, 196 k-points, spin-polarised): 15 s on 16 vCPUs (Intel Xeon).", "PBEsol+U relaxation (30 atoms, 32 k-points, spin-polarised, 5 steps): 7 s on 16 vCPUs (AMD EPYC).", "PBEsol+U single point with band energies, 3 runs (30 atoms, 196 k-points, spin-polarised): from 24 s (bands at 20 k-points) to 27 s (bands at 11 k-points) on 16 vCPUs (Intel Xeon), summing to 78 s.", "PBEsol+U DFPT Γ-point phonons, permittivity and Born charges with their ground state (30 atoms, 64 k-points, further k-points of its own for the field's response, spin-polarised): 1.8 min on 16 vCPUs (AMD EPYC).", "Together these used 15 vCPU-hours."]}}